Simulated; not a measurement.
{"formula": "Rh2PdPt", "space_group": "P4mm", "property": "orbital make-up of the electronic states", "method": {"name": "r²SCAN, with Löwdin's projections of the states", "program": "our DFT code", "known_error": "In our tests on 61 crystals, our DFT code and VASP agreed within 0.05 eV on a centre and 1 point on a share nine times in ten, but another choice of orbitals often changes a share by 10 to 60% of itself, and typically moves a centre by 0.1 eV, or by 0.3 for an early metal's d and 0.7 for a metal's p."}, "notes": ["Our DFT code projects the states on free atoms' orbitals, made orthogonal by Löwdin's method, and our own script averages over energy, so counts and shares are approximate.", "A shell's centre is the mean energy of the middle 80% of its filled states, over all its element's atoms, and its marks are the means around their 10% and 90% points. Its count includes its share of the bonds, so a formally empty shell has one too.", "Energies are from the Fermi level, and states are counted down to −12 eV. A shell may have gaps between its marks, so its centre is a mean and needn't be a level. Weight in a distant band can pull a mark far out, and the centre too.", "Densities of states are of both spins, and are converged to about 5%, except beside narrow peaks and in dips. Those at the Fermi level are averaged over about 0.1 eV, so beside a steep edge they take in its tail.", "The rest of the states lies in shells that aren't named, such as most elements' outer s, or in no orbital, as between the atoms. Most metals' empty p shells aren't projected on, so their neighbours' counts and shares take in part of that weight.", "These states are calculated without spin–orbit coupling, which would split Pt 5d."], "values": {"filled_shells": {"Rh 4d": {"electrons_per_atom": 8.1, "centre_eV": -3.07, "lower_mark_eV": -5.6, "upper_mark_eV": -0.6}, "Pd 4d": {"electrons_per_atom": 9.2, "centre_eV": -2.93, "lower_mark_eV": -5.2, "upper_mark_eV": -0.8}, "Pt 5d": {"electrons_per_atom": 8.9, "centre_eV": -3.51, "lower_mark_eV": -5.9, "upper_mark_eV": -0.9}}, "states_at_the_fermi_level_per_eV_per_atom": 1.5, "mean_states_per_eV_per_atom_in_ranges_from_the_fermi_level": {"−1.5 to 0 eV": 1.31, "−0.3 to 0 eV": 1.26, "0 to 0.3 eV": 1.7, "0 to 1.5 eV": 0.8}, "shares_at_the_fermi_level_percent": {"Rh 4d": 58, "Pd 4d": 23, "Pt 5d": 15, "the rest": 4}, "states_at_the_fermi_level_per_eV_per_atom_of_its_element": {"Rh 4d": 1.75, "Pd 4d": 1.36, "Pt 5d": 0.91}}, "structure": {"cell": {"a": 2.728, "c": 7.745}, "sites": [["Rh", "1a", 0, 0, 0], ["Rh", "1b", 0.5, 0.5, 0.2314], ["Pd", "1a", 0, 0, 0.484], ["Pt", "1b", 0.5, 0.5, 0.7485]], "relaxed_in": "r²SCAN", "starting_structure": "a calculated one from the Alexandria database"}, "ground_state": {"method": "r²SCAN", "program": "our DFT code", "energy_above_hull_meV_per_atom": 25, "magnetic_order": "none", "kind_of_order_is_decided_in_this_method": false}, "notes_on_the_results": {"notes": ["Within 1.5 eV of the Fermi level the density of states, per eV and atom and averaged over about 0.1 eV, is highest (1.75) at +0.20 eV. Within 1.5 eV of the Fermi level it is lowest (0.24) at the upper end of that range."]}, "run_times": {"this_property": ["Our DFT code, r²SCAN single point with density of states (4 atoms, 845 k-points, 5,184-point k-mesh for the density of states): 34 s on 4 vCPUs (AMD EPYC)."]}}